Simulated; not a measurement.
{"formula": "GaTe", "space_group": "C2/m", "property": "point defect", "of": {"defect": "N on Te's site", "site": ["Te", "4i", 0.3395, 0, 0.3249]}, "method": {"name": "r²SCAN+rVV10 supercell at one k-point, searched from several starting structures in PBEsol, corrected for its size, and set against HSE06's band edges", "program": "VASP 6.6.1, with our DFT code for the band edges and the permittivity, and pydefect 0.10.1 for the correction", "known_error": "Twenty-four acceptors' levels were 0.26 eV from measured ones on average, and mostly too deep; formation energies were 0.5 eV off for Schottky and Frenkel pairs, nearly all in halides, and a like calculation of neutral oxygen vacancies was 0.8 eV off."}, "notes": ["N₂ is taken as no richer than at 1000 K and 1 bar, and all else is at 0 K.", "The remaining notes are on the crystal's structure and ground state.", "The gap in r²SCAN+rVV10 is typically 20 to 30% too narrow, by our tests."], "caution": "Some of these results are doubtful; see the notes after them.", "values": {"host_band_gap_eV": 1.68, "stable_charges": [0, -1], "transition_levels": [{"charges": "0/-1", "above_valence_band_eV": 0.12, "below_conduction_band_eV": 1.56, "kind": "probably a shallow acceptor"}], "formation_energy_with_fermi_level_at_valence_band_top_eV": {"0": 2.48, "-1": 2.6}, "formation_energy_with_fermi_level_in_mid_gap_eV": 1.76, "growth_for_these_energies": {"favours_the_defect": "most", "chemical_potentials_from_elements_at_0_K_eV": {"N": -1.43, "Te": -0.83}, "in_equilibrium_with": ["solid GaN from the Materials Project"]}, "unpaired_electrons": {"0": 1, "-1": 0}}, "structure": {"cell": {"a": 17.595, "b": 4.084, "c": 10.543, "beta": 105.3}, "sites": [["Ga", "4i", 0.0629, 0, 0.0824], ["Ga", "4i", 0.2604, 0, 0.6986], ["Ga", "4i", 0.3623, 0, 0.583], ["Te", "4i", 0.0409, 0, 0.3253], ["Te", "4i", 0.3395, 0, 0.3249], ["Te", "4i", 0.345, 0, 0.9482]], "relaxed_in": "r²SCAN+rVV10", "starting_structure": "a measured one from the Crystallography Open Database"}, "ground_state": {"method": "r²SCAN+rVV10", "program": "our DFT code", "energy_above_hull_meV_per_atom": 0, "magnetic_order": "none"}, "notes_on_the_results": {"notes": ["Charges from +1 to −1 were calculated, in a supercell of 48 atoms whose images lie 10.7 Å apart. There, at one mean-value k-point, away from Γ, VASP relaxed eight defect structures with PBEsol, and then, with r²SCAN+rVV10, the best at each charge that the defect held. A relaxation stops, often at its first step in the second functional, once it is predicted to gain under 4 meV more in the first or 8 meV in the second, and that gain is counted. One that runs out of steps may have up to 50 meV left. The size correction (after Kumagai and Oba) uses a static permittivity of 7.7 to 12.3 by axis. Of three sites it is on the one that is lowest at a charge of −1, by 0.09 and 0.18 eV in PBEsol. Its other charges were started only there, and on another site its levels may differ.", "Aligned by the mean electrostatic potential, HSE06's valence-band top lies 0.16 eV below r²SCAN+rVV10's, and its conduction-band bottom 0.24 eV above r²SCAN+rVV10's, whose gap is 1.28 eV with the supercell's settings. These values leave out spin–orbit coupling, which narrows the ground state's gap by 0.05 eV. Unless it is said below, a deep level stays put while those edges move, so its depth changes by that edge's shift.", "At a charge of 0 the hole has a wide orbital made of the band's own states, so that hole's energy is counted from the valence-band top, and moves with it from r²SCAN to HSE06.", "At a charge of −1, it has 3 Ga at 1.93 Å, where Te had 3 Ga at 2.66 Å, and lies 0.8 Å off the site. At a charge of 0, with one unpaired electron and 35% of the atoms' spin on one N, it has 3 Ga at 1.93 Å, where Te had 3 Ga at 2.66 Å, and lies 1.0 Å off the site.", "With the Fermi level at the valence-band top, the formation energy is 2.75 eV at a charge of +1. By these runs that charge is never stable, and in a larger cell the defect may not keep it.", "The level (0/−1) is probably shallow, since nearly all of its depth is the correction for the cell's size. Only the nearest neighbours are listed, so longer bonds may be left out."]}, "run_times": {"this_property": ["Our DFT code, r²SCAN single point, 2 runs (12 atoms): 7 s (36 k-points) and 12 s (120 k-points) on 4 vCPUs (AMD EPYC).", "Our DFT code, r²SCAN single point with band energies (12 atoms, 36 k-points, bands at 63 k-points): 13 s on 16 vCPUs (AMD EPYC).", "Our DFT code, r²SCAN single point with band energies, 4 runs (12 atoms): from 7 s (36 k-points, bands at 11 k-points) to 15 s (60 k-points, bands at 4 k-points) on 4 vCPUs (AMD EPYC), summing to 44 s.", "Our DFT code, HSE06 single point with band energies (12 atoms, 60 k-points, bands at 5 k-points): 2.7 min on 32 vCPUs (AMD EPYC).", "Our DFT code, r²SCAN DFPT Γ-point phonons, permittivity and Born charges with their ground state (12 atoms, 60 k-points, further k-points of its own for the field's response): 3.0 min on 16 vCPUs (AMD EPYC).", "pydefect, finite-size charge corrections, 8 runs: 3 to 4 s each on 4 vCPUs (AMD EPYC), summing to 25 s.", "Its runs, timed or not, include those on the perfect crystal, and any on an element, but not those behind its hull of competing phases."]}}